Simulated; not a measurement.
{"formula": "AgGa5", "space_group": "Cmmm", "property": "relaxed structure and formation energy", "method": {"name": "r²SCAN", "program": "dft", "known_error": "On alloys and other crystals with few anions or none in our tests, it missed measured formation enthalpies by 0.05 eV per atom and volumes by 1.5% on average. Its competing phases and elements may have used any of our builds. Put on one zero, their energies agreed within 0.13 meV per atom in nine of ten, but about one magnetic run in fifty ended in another state."}, "notes": ["A learned potential took the relaxation's first steps, and DFT finished it. No distortion of lower symmetry was looked for, except any that an order of spins or orbitals brings, so the crystal may be unstable against one.", "The hull is built from a list of measured and predicted phases of these elements, in the same method. Most of those were relaxed by a learned potential and then loosely by DFT, which in a few left the potential's cell as it was.", "In our tests the cohesive energies of 22 transition metals missed by 0.4 eV per atom on average, and a compound carries its elements' errors in proportion.", "The states at the Fermi level are averaged over about 0.1 eV.", "A label such as Ga1 counts that element's sites, in the structure's order.", "The formation energy is relative to fcc Ag and α-Ga."], "caution": "Some of these results are doubtful; see the notes after them.", "structure": {"cell": {"a": 4.067, "b": 12.292, "c": 4.224}, "sites": [["Ag", "2a", 0, 0, 0], ["Ga", "2c", 0.5, 0, 0.5], ["Ga", "4i", 0, 0.3351, 0], ["Ga", "4j", 0, 0.1655, 0.5]], "relaxed_in": "r²SCAN", "before_relaxation": {"source": "a calculated one from the Alexandria database", "space_group": "Cmmm", "cell": {"a": 4.167, "b": 12.785, "c": 4.164}, "sites": [["Ag", "2a", 0, 0, 0], ["Ga", "2c", 0.5, 0, 0.5], ["Ga", "4i", 0, 0.336, 0], ["Ga", "4j", 0, 0.1648, 0.5]]}}, "values": {"formation_energy_eV_per_atom": 0.134, "energy_above_hull_meV_per_atom": 137, "cohesive_energy_eV_per_atom": 2.71, "band_gap_eV": 0.0, "states_at_fermi_level_per_eV_per_atom": 0.35, "unenhanced_sommerfeld_coefficient_mJ_per_K2_per_mol_of_atoms": 0.82, "density_g_per_cm3": 7.18, "volume_Å3_per_atom": 17.6, "magnetic_order": "none", "dimensions_of_bonding": 3, "is_polar": false, "nearest_neighbours_Å": {"Ag–Ga": 2.87, "Ga–Ga": 2.88}, "neighbours": {"Ag": "12 Ga (4 at 2.87 and 8 at 2.93 Å) [cuboctahedron]", "Ga1": "8 Ga (4 at 2.88 and 4 at 2.93 Å) and 4 Ag at 2.93 Å [cuboctahedron]", "Ga2": "2 Ag at 2.87 Å and 10 Ga (2 at 2.92, 6 at 2.93 and 2 at 2.97 Å) [cuboctahedron]", "Ga3": "10 Ga at 2.88 to 2.97 Å and 2 Ag at 2.93 Å [cuboctahedron]"}, "lowest_mixture_of_other_formulas": [{"formula": "Ga", "share_of_atoms": 0.778}, {"formula": "Ag3Ga", "space_group": "R3", "share_of_atoms": 0.222, "formation_energy_eV_per_atom": -0.014, "structure_is_by_analogy": true}], "energy_above_that_mixture_meV_per_atom": 137}, "notes_on_the_results": {"notes": ["In a separate calculation of its elastic constants at 0 K, a strain lowered the structure's energy, so it came out mechanically unstable. These values are for it undistorted.", "Another structure of this formula, one from Alexandria in space group P4/mmm, lies 10 meV per atom below the crystal. That structure has a formation energy of 0.124 eV per atom and 17.6 Å³ per atom, and is listed with 6 atoms in its primitive cell. On its own mesh of k-points, that structure's gap is zero in r²SCAN.", "No moments survive from a start with parallel spins."]}, "run_times": {"relaxation_and_ground_state": ["The learned potential PET-MAD, first guess at the structure, which DFT may not use (6 atoms): 11 s on 4 vCPUs (AMD EPYC).", "r²SCAN single point, 3 runs (6 atoms): from 8 s (288 k-points, light settings) to 13 s (288 k-points, spin-polarised, light settings) on 4 vCPUs (Intel Xeon), summing to 30 s.", "r²SCAN relaxation, 2 runs (6 atoms, 324 k-points): 16 s (4 steps) and 44 s (10 steps) on 4 vCPUs (Intel Xeon).", "r²SCAN relaxation (6 atoms, 768 k-points, 11 steps): 13 s on 16 vCPUs (AMD EPYC).", "r²SCAN single point with band energies (6 atoms, 400 k-points, bands at 318 k-points): 5 s on 16 vCPUs (AMD EPYC).", "Together these used 12 vCPU-minutes."]}}